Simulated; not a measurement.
{"series": "Interstitials at interface 1, in a stack of monoclinic ZrO₂(010) between TiN(001) electrodes with 5.5 more O per nm², by the element", "what_changes": "the element", "about": "These values are gathered from the members' own records, and the series may have further members that aren't given here. A pair of members is compared in the methods that have both. The methods disagree on it if two put it in opposite orders, each by more than any stated margin, and it's otherwise too close to tell if one is within that margin. Signs are counted likewise. A percentage is null where the mean size is within the margin. Agreement between methods doesn't show that they're right.", "quantities": [{"quantity": "the formation energy at the electrode's Fermi level, with atoms from their elements, in eV", "methods_and_checks": ["Plane-wave PAW DFT, with waves that fade out about a cutoff of 510 eV and end at 561, a shifted 2×2×1 k-mesh and 0.2 eV of Gaussian smearing, extrapolated to none. The meta-GGA r²SCAN relaxed all the atoms, and so did the screened hybrid HSE06 for a defect that was put over 3.5 Å into the oxide. The other values, with the meta-GGA LAK's and the GGA PBEsol's, are single points on r²SCAN's structures. Each functional's last run had a search for lower electronic states, and a free spin unless a note says otherwise. A hybrid gives the oxide the widest gap of these, and is the least suited to the metal. Against 10 measured barriers for electrons, in stacks with stoichiometric interfaces, HSE06 was 1.34 eV off on average (42% of their size), mostly too low. That failed our check, as it did no better between like cases than predicting no change. Against 8 measured barriers for electrons, in stacks with oxidised interfaces, HSE06 was 0.80 eV off on average (25% of their size), mostly too low. That failed our check, as it did no better between like cases than predicting no change. A defect's shift of the barrier had the measured sign in 9 of 9 cases in HSE06, as a median over sites, though 7 of those medians were under 0.1 eV. No formation energy or size of a shift was checked. The cell is neutral, so any charge on the defect comes from the electrodes, whose Fermi level sets it. Every value is for this cell's 9.2 × 10¹³ defects per cm², with no correction to a lone defect. Inside the oxide that density favours smaller charges, lowers a positive defect's levels and raises a negative one's. No value has vibrations or temperature."], "members": [{"member": "B, 1.2 Å from the electrode's outer plane at interface 1", "note": "In r²SCAN the bonding also changed over 5 Å from the defect (Ti118–O125), which is particular to this model, and the bands' shifts include that dipole.", "HSE06": -1.61, "LAK": -0.72, "r²SCAN": -1.33, "PBEsol": -1.77}, {"member": "C, 1.3 Å from the electrode's outer plane at interface 1", "note": "The barrier's shift is this form's, and not the defect's in general. In r²SCAN another form, in which no atom has left its site, is 0.47 eV higher, and at this cell's density shifts it by −0.09 eV instead of −0.24.", "HSE06": 2.15, "LAK": 3.0, "r²SCAN": 2.52, "PBEsol": 1.6}, {"member": "Cl, 2.3 Å from the electrode's outer plane at interface 1", "HSE06": 0.44, "LAK": 0.53, "r²SCAN": 0.24, "PBEsol": 0.1}, {"member": "F, 2.1 Å from the electrode's outer plane at interface 1", "note": "In r²SCAN the bonding also changed over 5 Å from the defect (Zr135–O290), which is particular to this model, and the bands' shifts include that dipole.", "HSE06": -2.89, "LAK": -3.08, "r²SCAN": -3.07, "PBEsol": -2.78}, {"member": "H, 2.0 Å from the electrode's outer plane at interface 1", "note": "The defect's forces on r²SCAN's structure reach 0.6 eV/Å in PBEsol, so a relaxation of its own would lower that energy.", "HSE06": 0.01, "LAK": 0.19, "r²SCAN": 0.07, "PBEsol": -0.25}, {"member": "N, 0.7 Å from the electrode's outer plane at interface 1", "note": "In r²SCAN the bonding also changed over 5 Å from the defect (O127–Zr131 and Zr131–O152), which is particular to this model, and the bands' shifts include that dipole. The barrier's shift is this form's, and not the defect's in general. In r²SCAN another form, in which no atom has left its site, is 0.53 eV higher, and at this cell's density shifts it by −0.08 eV instead of +0.12.", "HSE06": 1.08, "LAK": 1.41, "r²SCAN": 1.22, "PBEsol": 1.05}, {"member": "O, 2.5 Å from the electrode's outer plane at interface 1", "HSE06": -1.94, "LAK": -1.86, "r²SCAN": -1.93, "PBEsol": -1.66}], "agreement": {"margin": 0.05, "all methods": {"on_each_member's_sign": {"agree": 6, "disagree": 1}, "on_each_pair's_order": {"agree": 20, "disagree": 1}}, "LAK against HSE06": {"on_each_member's_sign": {"agree": 6, "disagree": 0, "too_close_to_tell": 1}, "on_each_pair's_order": {"agree": 21, "disagree": 0}, "mean_difference": 0.319, "mean_absolute_difference_as_percent_of_the_mean_size": 25.8, "mean_absolute_difference_in_changes_between_members_as_percent_of_their_mean_size": 21.6}, "r²SCAN against HSE06": {"on_each_member's_sign": {"agree": 6, "disagree": 0, "too_close_to_tell": 1}, "on_each_pair's_order": {"agree": 21, "disagree": 0}, "mean_difference": 0.0686, "mean_absolute_difference_as_percent_of_the_mean_size": 12.3, "mean_absolute_difference_in_changes_between_members_as_percent_of_their_mean_size": 11.9}, "PBEsol against HSE06": {"on_each_member's_sign": {"agree": 6, "disagree": 0, "too_close_to_tell": 1}, "on_each_pair's_order": {"agree": 20, "disagree": 1}, "mean_difference": -0.136, "mean_absolute_difference_as_percent_of_the_mean_size": 17.1, "mean_absolute_difference_in_changes_between_members_as_percent_of_their_mean_size": 15.6}}}, {"quantity": "the shift of the electron barrier at the nearer interface, in eV", "methods_and_checks": ["Plane-wave PAW DFT, with waves that fade out about a cutoff of 510 eV and end at 561, a shifted 2×2×1 k-mesh and 0.2 eV of Gaussian smearing, extrapolated to none. The meta-GGA r²SCAN relaxed all the atoms, and so did the screened hybrid HSE06 for a defect that was put over 3.5 Å into the oxide. The other values, with the meta-GGA LAK's and the GGA PBEsol's, are single points on r²SCAN's structures. Each functional's last run had a search for lower electronic states, and a free spin unless a note says otherwise. A hybrid gives the oxide the widest gap of these, and is the least suited to the metal. Against 10 measured barriers for electrons, in stacks with stoichiometric interfaces, HSE06 was 1.34 eV off on average (42% of their size), mostly too low. That failed our check, as it did no better between like cases than predicting no change. Against 8 measured barriers for electrons, in stacks with oxidised interfaces, HSE06 was 0.80 eV off on average (25% of their size), mostly too low. That failed our check, as it did no better between like cases than predicting no change. A defect's shift of the barrier had the measured sign in 9 of 9 cases in HSE06, as a median over sites, though 7 of those medians were under 0.1 eV. No formation energy or size of a shift was checked. The cell is neutral, so any charge on the defect comes from the electrodes, whose Fermi level sets it. Every value is for this cell's 9.2 × 10¹³ defects per cm², with no correction to a lone defect. Inside the oxide that density favours smaller charges, lowers a positive defect's levels and raises a negative one's. No value has vibrations or temperature."], "members": [{"member": "B, 1.2 Å from the electrode's outer plane at interface 1", "note": "In r²SCAN the bonding also changed over 5 Å from the defect (Ti118–O125), which is particular to this model, and the bands' shifts include that dipole.", "HSE06": -0.11, "LAK": -0.14, "r²SCAN": -0.14, "PBEsol": -0.12}, {"member": "C, 1.3 Å from the electrode's outer plane at interface 1", "note": "The barrier's shift is this form's, and not the defect's in general. In r²SCAN another form, in which no atom has left its site, is 0.47 eV higher, and at this cell's density shifts it by −0.09 eV instead of −0.24.", "HSE06": -0.22, "LAK": -0.25, "r²SCAN": -0.24, "PBEsol": -0.23}, {"member": "Cl, 2.3 Å from the electrode's outer plane at interface 1", "HSE06": 0.07, "LAK": 0.06, "r²SCAN": 0.06, "PBEsol": 0.06}, {"member": "F, 2.1 Å from the electrode's outer plane at interface 1", "note": "In r²SCAN the bonding also changed over 5 Å from the defect (Zr135–O290), which is particular to this model, and the bands' shifts include that dipole.", "HSE06": 0.02, "LAK": 0.03, "r²SCAN": 0.03, "PBEsol": 0.03}, {"member": "H, 2.0 Å from the electrode's outer plane at interface 1", "note": "The defect's forces on r²SCAN's structure reach 0.6 eV/Å in PBEsol, so a relaxation of its own would lower that energy.", "HSE06": -0.11, "LAK": -0.1, "r²SCAN": -0.1, "PBEsol": -0.09}, {"member": "N, 0.7 Å from the electrode's outer plane at interface 1", "note": "In r²SCAN the bonding also changed over 5 Å from the defect (O127–Zr131 and Zr131–O152), which is particular to this model, and the bands' shifts include that dipole. The barrier's shift is this form's, and not the defect's in general. In r²SCAN another form, in which no atom has left its site, is 0.53 eV higher, and at this cell's density shifts it by −0.08 eV instead of +0.12.", "HSE06": 0.15, "LAK": 0.11, "r²SCAN": 0.12, "PBEsol": 0.1}, {"member": "O, 2.5 Å from the electrode's outer plane at interface 1", "HSE06": 0.19, "LAK": 0.18, "r²SCAN": 0.18, "PBEsol": 0.17}], "agreement": {"margin": 0.02, "all methods": {"on_each_member's_sign": {"agree": 6, "disagree": 0, "too_close_to_tell": 1}, "on_each_pair's_order": {"agree": 20, "disagree": 0, "too_close_to_tell": 1}}, "LAK against HSE06": {"on_each_member's_sign": {"agree": 6, "disagree": 0, "too_close_to_tell": 1}, "on_each_pair's_order": {"agree": 20, "disagree": 0, "too_close_to_tell": 1}, "mean_difference": -0.0143, "mean_absolute_difference_as_percent_of_the_mean_size": 16.1, "mean_absolute_difference_in_changes_between_members_as_percent_of_their_mean_size": 13.0}, "r²SCAN against HSE06": {"on_each_member's_sign": {"agree": 6, "disagree": 0, "too_close_to_tell": 1}, "on_each_pair's_order": {"agree": 20, "disagree": 0, "too_close_to_tell": 1}, "mean_difference": -0.0114, "mean_absolute_difference_as_percent_of_the_mean_size": 13.8, "mean_absolute_difference_in_changes_between_members_as_percent_of_their_mean_size": 10.9}, "PBEsol against HSE06": {"on_each_member's_sign": {"agree": 6, "disagree": 0, "too_close_to_tell": 1}, "on_each_pair's_order": {"agree": 20, "disagree": 0, "too_close_to_tell": 1}, "mean_difference": -0.01, "mean_absolute_difference_as_percent_of_the_mean_size": 14.9, "mean_absolute_difference_in_changes_between_members_as_percent_of_their_mean_size": 14.0}}}]}